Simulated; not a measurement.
{"formula": "Zn0.743Sn0.257Se", "space_group": "F-43m", "property": "random alloy", "of": {"alloy": "Zn1-xSnxSe", "x": 0.257}, "method": {"name": "r²SCAN on a special quasirandom cell of 70 atoms, at 0 K and without the entropy of mixing; the gap is HSE06's without spin–orbit coupling, self-consistent on one k-point, plus what a dense mesh adds in the end members, and with degenerate band edges averaged", "program": "The DFT code, and icet 4.0 for the arrangement", "known_error": "In our tests on 14 alloys of tetrahedral semiconductors, the gap (with spin–orbit coupling, where that was calculated) was on average 0.2 eV narrower than the measured one (mostly at low temperature); and six alloys' interaction parameters lay on average 0.03 eV from those fitted to phase diagrams, usually above."}, "notes": ["The distances are means over each shared site's 4 nearest atoms in the structure that is given, and leave out any bond that the cell has formed since."], "caution": "Some of these results are doubtful; see the notes after them.", "structure": {"cell": {"a": 5.861}, "sites": [[{"Zn": 0.743, "Sn": 0.257}, "4a", 0, 0, 0], ["Se", "4c", 0.25, 0.25, 0.25]], "relaxed_in": "r²SCAN", "starting_structure": "one between the relaxed ZnSe and SnSe, both begun in the structure of ZnSe, which is a measured one from the Crystallography Open Database"}, "values": {"band_gap_eV": 1.77, "band_gap_with_spin_orbit_eV": null, "gap_type": null, "bowing_at_this_x_eV": null, "end_members_gaps_in_this_structure_eV": {"ZnSe": 2.42, "SnSe": 0.3}, "mixing_energy_meV_per_atom": 16.6, "interaction_parameter_eV_per_shared_site": 0.174, "formation_energy_eV_per_atom": -0.645, "density_g_per_cm3": 5.25, "volume_Å3_per_atom": 24.98, "volume_above_vegards_law_percent": -3.9, "mean_lengths_of_the_given_structures_bonds_Å": {"Zn–Se": 2.48, "Sn–Se": 2.88}}, "ground_state": {"method": "r²SCAN", "program": "dft", "energy_above_hull_meV_per_atom": 104}, "notes_on_the_results": {"notes": ["The cell didn't keep the structure that is given, since its atoms moved up to 1.4 Å from their sites and it was strained by 7%, so its values are those of a distorted form.", "The valence top has only 3% of its weight at Γ and the conduction bottom has only 25% of its weight at Γ, unlike an end member's, so the gap counts as neither direct nor indirect. It may be narrower in a larger cell.", "The gap with spin–orbit coupling has no value, since the valence top's levels lie 0.34 eV apart in this cell, and the coupling moves them differently. Taken as it stands, the coupling's change of −0.10 eV would give 1.67 eV.", "The bowing has no value, since a band edge is unlike the end members'. Taken as they stand, the gaps would give 6.32 eV.", "That figure is of the gap at Γ, which is 2.42 eV in ZnSe and 4.58 in SnSe.", "By a learned potential, SnSe would distort in this structure and gain 182 meV per atom. Its energy and volume leave that out, while the alloy's cell was free to distort, so the mixing energy may be too low, and the departure from Vegard's law may be the distortion's.", "Among measured and predicted phases the hull is of ZnSe (F-43m) and SnSe (Pnma), and lies 87 meV per atom below the end members in this structure, from which the mixing energy is taken.", "The structure is the supercell's average, in ZnSe's symmetry, and the atoms lie up to 1.37 Å from its sites. A learned potential took the relaxation's first steps, and DFT finished it.", "The formation energy is relative to grey Sn, hcp Zn and trigonal Se."]}, "run_times": {"this_property": ["r²SCAN single point, 3 runs (2 atoms): from 5 s (6×6×6 k-mesh, spin-polarised) to 9 s (280 k-points) on 4 vCPUs, summing to 19 s.", "r²SCAN relaxation (2 atoms, 6×6×6 k-mesh, 4 steps): 4 s on 4 vCPUs (Intel Xeon).", "r²SCAN single point with band energies, 3 runs (2 atoms): from 4 s (6×6×6 k-mesh, bands at 51 k-points) to 5 s (35 k-points, bands at 3 k-points) on 4 vCPUs, summing to 13 s.", "The learned potential PET-MAD, first guess at the structure, which DFT may not use (2 atoms): 14 s on 4 vCPUs (AMD EPYC).", "r²SCAN single point, 5 runs (2 atoms): from 2 s (6×6×6 k-mesh, light settings) to 5 s (280 k-points) on 4 vCPUs (AMD EPYC), summing to 16 s.", "r²SCAN relaxation, 5 runs (2 atoms): from 4 s (5×5×5 k-mesh, 2 steps) to 8 s (14×14×14 k-mesh, 4 steps) on 4 vCPUs (AMD EPYC), summing to 27 s.", "r²SCAN relaxation (70 atoms, 2×2×2 k-mesh, 9 steps): 2.1 min on 16 vCPUs (Intel Xeon).", "r²SCAN single point with band energies, 5 runs (2 atoms): from 3 s (8×8×8 k-mesh, bands at 13 k-points) to 6 s (8×8×8 k-mesh, bands at 333 k-points) on 4 vCPUs (AMD EPYC), summing to 20 s.", "r²SCAN single point with band energies (70 atoms, 1 k-point, bands at 1 k-point): 21 s on 16 vCPUs (Intel Xeon).", "The learned potential PET-MAD, relaxations of the shaken end members, with the choice of their supercell (70 atoms): 1.8 min on 4 vCPUs (Intel Xeon).", "HSE06 single point with band energies, 2 runs (2 atoms, bands at 3 k-points): 9 s (35 k-points) and 11 s (6×6×6 k-mesh) on 16 vCPUs (AMD EPYC).", "HSE06 single point with band energies, 2 runs (2 atoms, bands at 3 k-points): 7 s (6×6×6 k-mesh) and 15 s (35 k-points) on 16 vCPUs.", "icet and the learned potential PET-MAD, search for a special quasirandom structure, and its relaxation to start DFT from (70 atoms): 65 s on 4 vCPUs (Intel Xeon).", "r²SCAN+SOC single point with band energies (2 atoms, 35 k-points, bands at 3 k-points): 8 s on 4 vCPUs (AMD EPYC).", "r²SCAN+SOC single point with band energies (2 atoms, 35 k-points, bands at 3 k-points): 5 s on 4 vCPUs (AMD EPYC).", "r²SCAN+SOC single point with band energies (70 atoms, 1 k-point, bands at 1 k-point): 1.7 min on 16 vCPUs (Intel Xeon).", "HSE06 single point with unfolded bands (70 atoms, 1 k-point, bands at 1 k-point): 21 min on 16 vCPUs (Intel Xeon).", "Together these used 7.2 vCPU-hours.", "Its runs, timed or not, include those on its pure end members."]}}